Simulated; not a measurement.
{"formula": "TaV4B6", "space_group": "Cmmm", "property": "Bader charges", "method": {"name": "r²SCAN, with Bader's analysis of the density", "program": "our DFT code", "known_error": "In our tests on over 100 crystals, our DFT code's and VASP's mean charges of an element differed by 0.01 e in the median, and by about 0.3 e at most, in perchlorates, where our DFT code's match a calculation with all the electrons."}, "notes": ["Sites are numbered by element in the order of the structure's list, and are given only where an element's atoms differ by 0.05 e or more.", "A Bader charge is not an oxidation state: in a salt it's usually smaller, and in an alloy it also counts how the atoms share the space.", "Our own script averages the atoms' charges, and gives any maximum of the density on a bond between two like atoms of a non-metal or metalloid to those atoms.", "Electrons between the atoms, as in an electride, count as an atom's unless the density has a maximum there.", "The values leave out spin–orbit coupling."], "structure": {"cell": {"a": 3.006, "b": 21.34, "c": 3.106}, "sites": [["Ta", "2a", 0, 0, 0], ["V", "4i", 0, 0.3815, 0], ["V", "4j", 0, 0.1957, 0.5], ["B", "4i", 0, 0.2737, 0], ["B", "4j", 0, 0.0883, 0.5], ["B", "4j", 0, 0.4563, 0.5]], "relaxed_in": "r²SCAN", "starting_structure": "a calculated one from the Open Quantum Materials Database"}, "values": {"mean_charges_e": {"Ta": 1.57, "V": 1.1, "B": -1.0}, "charges_of_unlike_sites_e": {"B1": -1.1, "B2": -0.96, "B3": -0.93}, "mean_basin_volumes_Å3": {"Ta": 10.7, "V": 9.0, "B": 8.8}}, "ground_state": {"method": "r²SCAN", "program": "our DFT code", "energy_above_hull_meV_per_atom": 18, "magnetic_order": "none"}, "run_times": {"this_property": ["Our DFT code, r²SCAN single point with Bader charges (11 atoms, 1,040 k-points): 43 s on 4 vCPUs (AMD EPYC)."]}}